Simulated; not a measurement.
{"formula": "YGa2", "space_group": "P6/mmm", "property": "relaxed structure and ground state", "method": {"name": "revPBE", "program": "dft", "in_general": "The crystal is relaxed with density functional theory in a plane-wave PAW code, using revPBE, a GGA functional, with spin. DFT starts from a learned potential's guess (PET-MAD or PET-OMat) where that lies near the starting structure, and from the starting structure too where the guess goes far. A few collinear magnetic orders are tried wherever a moment survives, and the relaxation keeps the starting symmetry unless such an order lowers it. All this is at 0 K, for perfectly ordered crystals, without zero-point energy, spin–orbit coupling, a Hubbard U or long-range dispersion forces."}, "values": {"volume_Å3_per_atom": 21.59, "density_g_per_cm3": 5.85, "formation_energy_eV_per_atom": -0.645, "band_gap_eV": 0.0, "magnetic_order": "none"}, "structure": {"cell": {"a": 4.248, "c": 4.145}, "sites": [["Y", "1a", 0, 0, 0], ["Ga", "2d", "1/3", "2/3", 0.5]], "relaxed_in": "revPBE", "starting_structure": "a measured one from the Crystallography Open Database", "before_relaxation": {"space_group": "P6/mmm", "cell": {"a": 4.217, "c": 4.111}, "sites": [["Y", "1a", 0, 0, 0], ["Ga", "2d", "1/3", "2/3", 0.5]]}}, "measured": ["Measured at an unlisted temperature: a = 4.217 Å and c = 4.111 Å (Yatsenko et al., Journal of the Less-Common Metals 64, 185, 1979; COD 1523117). The relaxed volume is 2.3% larger."], "notes_on_the_results": {"notes": ["Relaxed YGa₂: space group P6/mmm, 3 atoms in the primitive cell, 21.59 Å³ per atom, 5.85 g/cm³", "Neighbours: Y has 12 Ga at 3.21 Å. Ga has 3 Ga at 2.45 Å and 6 Y at 3.21 Å.", "Formation energy: −0.645 eV per atom, from hcp Y (space group P6_3/mmc) and α-Ga (space group Cmce).", "Magnetism: no moments. No lower state came from starting with parallel spins.", "Band gap (revPBE): none, so it is a metal. The density of states at the Fermi level, averaged over about 0.1 eV, is 0.41 per eV per atom."]}, "run_times": {"this_calculation": ["revPBE single point, 4 runs (3 atoms): from 4 s (9×9×9 k-mesh, light settings) to 6 s (6×6×6 k-mesh, spin-polarised) on 4 vCPUs, summing to 20 s.", "revPBE relaxation, 2 runs (3 atoms, 5 steps): 6 s (9×9×9 k-mesh) and 12 s (16×16×16 k-mesh) on 4 vCPUs.", "revPBE single point with band energies (3 atoms, 810 k-points, bands at 278 k-points): 6 s on 4 vCPUs (Intel Xeon).", "Together these used 2.9 vCPU-minutes."]}}